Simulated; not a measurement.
{"material": "TiNiGa on Ge(001)", "family": "metallic compounds on silicon and germanium", "design": {"semiconductor": "Ge", "face": "(001)", "contact": "TiNiGa"}, "name": "TiNiGa on Ge(001)", "semiconductor": "Ge", "semiconductor_face": "(001)", "contact": "TiNiGa", "contact_structure": "relaxed from COD 1522447", "contact_space_group": "P-62m", "spin": "collinear, started from parallel moments", "terminating_element": null, "segregated_element": null, "method": "Periodic cells of alternating semiconductor and contact, each with two interfaces and its own orientation of the contact, which takes the strain. The learned potential PET-MAD chose each cell's endings and arrangement. Our DFT code then relaxed all but the semiconductor's middle in r²SCAN (PAW, 480 eV). A barrier joins r²SCAN's Fermi level to the bulk's HSE06 band edges through the electrostatic potential in that middle, with spin–orbit coupling in the valence edge. It and the interface energy are means of the cell's two interfaces. The interface energy is against the bulk semiconductor and the strained contact, whose strain energy is r²SCAN's, at the chemical potentials given, which are in the middle of any range that is left free, and against the pure element for any added atoms. What any stress in that crystal adds to their difference is taken out. The comparison with measurements doesn't test that strain energy. The interface energy with no reservoir has each cell at the potentials that favour it least, of those that the two crystals allow. A relaxation has settled once its forces are under 0.12 eV/Å and the next step promises under 0.03 eV, or once they are under 0.35 eV/Å and two steps have gained under 0.03 eV.", "check_against_measurements": {"summary": "This method failed its comparison with measurements on such contacts. Against published barriers of 12 compound contacts on Si and Ge, half of them sputtered nitrides and most with one reading, it was 0.30 eV off (root mean square). The difference between two contacts was 0.36 eV off, which is worse than the 0.26 eV of predicting none, and had the right sign in only 7 of 18 pairs that differ by 0.2 eV or more. Three of the nitrides, including the worst miss, had an amorphous layer at the interface, which the calculation lacks, but it fails without them too. SiGe and interface energies are unchecked. So these values are this method's, and aren't known to be a real contact's.", "properties": {}}, "known_limit": "In the comparison with measurements, six of the seven contacts on Ge whose electron barriers were calculated under 0.35 eV measure 0.49 to 0.60 eV. So a low calculated electron barrier on Ge, or a high one for holes, is probably not a real contact's.", "notes": ["every interface is clean and at 0 K; the search lets the outer 3 to 4 Å of each crystal mix, which for a reactive metal can take up most or all of the contact, as that may be only 11 Å thick", "the search is short and can miss the lowest arrangement, and the barriers have no image lowering or band bending", "the k-mesh is shifted to leave out the zone's centre, so states at a band's very edge aren't sampled; a negative barrier means that the Fermi level lies in the band, and its size is rough", "VASP supplied the band edges' small steps from the k-mesh to the true extrema, and the spin–orbit shift"], "caution": "Some of these results are doubtful; see the notes after them.", "electron_barrier_eV": 0.56, "hole_barrier_eV": 0.09, "hse06_band_gap_eV": 0.65, "interface_energy_J_per_m2": 0.89, "interface_energy_with_no_reservoir_J_per_m2": 1.24, "values_are": "means over the cells", "cells_without_a_result": 0, "barrier_standard_error_eV": 0.14, "barrier_standard_error_is": "from the difference between a cell's two interfaces", "chemical_potentials_against_the_elements_eV": {"Ge": 0.0, "Ti": -0.59, "Ni": -0.59, "Ga": -0.59}, "cells": [{"contact_face": "(10-10)", "contact_strains_percent": [3.4, -6.5], "area_angstrom2": 80.5, "formula": "Ga31Ge90Ni35Ti33", "electron_barrier_eV": 0.56, "hole_barrier_eV": 0.09, "interface_energy_J_per_m2": 0.89, "rough_electron_barriers_at_the_semiconductors_upper_and_lower_faces_from_the_field_in_its_middle_eV": [0.7, 0.42], "k_mesh": [4, 4, 1], "largest_force_eV_per_angstrom": 0.088, "relaxation_settled": true, "thickest_mixed_layer_angstrom": 1.8, "contact_atoms": 99, "contact_atoms_over_3.6_angstrom_from_the_semiconductors": 65, "structure_from_the_learned_potential": {"lattice_angstrom": [[4.013, 8.027, 0.0], [-8.027, 4.013, 0.0], [-2.637, 2.206, 41.758]], "species": ["Ga", "Ga", "Ga", "Ga", "Ni", "Ni", "Ni", "Ni", "Ti", "Ti", "Ti", "Ti", "Ti", "Ti", "Ti", "Ni", "Ti", "Ni", "Ni", "Ni", "Ga", "Ga", "Ga", "Ge", "Ti", "Ge", "Ge", "Ge", "Ni", "Ge", "Ge", "Ge", "Ge", "Ge", "Ge", "Ge", "Ge", "Ge", "Ge", "Ge", "Ge", "Ge", "Ge", "Ge", "Ge", "Ge", "Ge", "Ge", "Ge", "Ge", "Ge", "Ge", "Ge", "Ge", "Ge", "Ge", "Ge", "Ge", "Ge", "Ge", "Ge", "Ge", "Ge", "Ge", "Ge", "Ge", "Ge", "Ge", "Ge", "Ge", "Ge", "Ge", "Ge", "Ge", "Ge", "Ge", "Ge", "Ge", "Ge", "Ge", "Ge", "Ge", "Ge", "Ge", "Ge", "Ge", "Ge", "Ge", "Ge", "Ge", "Ge", "Ge", "Ge", "Ge", "Ge", "Ge", "Ge", "Ge", "Ge", "Ge", "Ge", "Ge", "Ge", "Ge", "Ge", "Ge", "Ge", "Ge", "Ge", "Ge", "Ge", "Ni", "Ni", "Ge", "Ge", "Ge", "Ni", "Ga", "Ga", "Ga", "Ga", "Ni", "Ge", "Ni", "Ni", "Ti", "Ti", "Ti", "Ti", "Ti", "Ti", "Ti", "Ti", "Ni", "Ni", "Ni", "Ni", "Ga", "Ga", "Ga", "Ga", "Ti", "Ti", "Ti", "Ti", "Ni", "Ni", "Ni", "Ni", "Ga", "Ga", "Ga", "Ga", "Ga", "Ga", "Ga", "Ga", "Ni", "Ni", "Ni", "Ni", "Ti", "Ti", "Ti", "Ti", "Ti", "Ti", "Ti", "Ti", "Ni", "Ni", "Ni", "Ni", "Ga", "Ga", "Ga", "Ga", "Ti", "Ti", "Ti", "Ti", "Ni", "Ni", "Ni", "Ni", "Ga", "Ga", "Ga", "Ga"], "cartesian_positions_angstrom": [[-4.678, 7.203, -15.576], [0.534, 2.258, -15.593], [-1.449, 8.383, -15.519], [1.28, 9.286, -15.473], [1.925, 6.979, -15.25], [-0.569, 6.148, -15.238], [-6.56, 4.088, -15.151], [-4.125, 4.901, -15.147], [-3.753, 9.847, -14.896], [-1.776, 3.824, -14.881], [1.297, 4.692, -14.722], [-4.715, 2.683, -14.234], [-2.709, 6.659, -13.978], [-0.712, 0.675, -13.934], [0.238, 7.732, -13.474], [0.045, 3.023, -13.318], [-5.738, 5.675, -13.323], [-4.641, 8.121, -13.295], [-2.175, 8.935, -13.085], [-2.494, 2.146, -12.935], [2.493, 6.399, -12.891], [-0.734, 5.195, -12.886], [-3.348, 4.421, -12.736], [-2.862, 11.282, -12.712], [1.554, 4.172, -11.576], [-0.009, 1.691, -11.486], [-0.199, 9.405, -11.482], [-3.861, 6.819, -11.441], [-3.936, 9.462, -11.397], [0.09, 6.634, -11.036], [-2.073, 1.943, -10.136], [-5.931, 5.989, -10.053], [-2.156, 9.91, -10.008], [2.389, 6.039, -9.902], [-2.032, 6.2, -9.82], [-2.036, 4.001, -8.677], [-5.959, 3.951, -8.632], [2.061, 8.062, -8.534], [1.961, 3.988, -8.524], [-2.021, 8.109, -8.343], [-3.986, 3.997, -7.16], [-0.072, 4.01, -7.156], [-7.959, 4.056, -7.14], [0.053, 8.017, -7.069], [-4.068, 8.025, -7.049], [0.017, 10.04, -5.683], [-4.021, 5.991, -5.683], [-4.024, 10.067, -5.686], [0.001, 2.025, -5.691], [0.001, 5.997, -5.683], [2.007, 6.02, -4.257], [-2.007, 2.007, -4.257], [-2.007, 6.02, -4.257], [-2.007, 10.033, -4.257], [-6.02, 6.02, -4.257], [2.007, 8.027, -2.838], [-2.007, 4.013, -2.838], [-2.007, 8.027, -2.838], [-6.02, 4.013, -2.838], [-6.02, 8.027, -2.838], [-4.013, 8.027, -1.419], [0.0, 0.0, -1.419], [0.0, 4.013, -1.419], [0.0, 8.027, -1.419], [-4.013, 4.013, -1.419], [-4.013, 10.033, 0.0], [0.0, 2.007, 0.0], [0.0, 6.02, 0.0], [0.0, 10.033, 0.0], [-4.013, 6.02, 0.0], [-2.007, 6.02, 1.419], [-2.007, 10.033, 1.419], [-6.02, 6.02, 1.419], [2.007, 6.02, 1.419], [-2.007, 2.007, 1.419], [-2.007, 8.027, 2.838], [-6.02, 4.013, 2.838], [-6.02, 8.027, 2.838], [2.007, 8.027, 2.838], [-2.007, 4.013, 2.838], [0.0, 4.013, 4.257], [0.0, 8.027, 4.257], [-4.013, 4.013, 4.257], [-4.013, 8.027, 4.257], [0.0, 0.0, 4.257], [-0.018, 6.016, 5.68], [0.017, 10.027, 5.679], [-4.02, 6.027, 5.686], [-4.021, 10.028, 5.69], [-0.002, 2.011, 5.684], [-1.99, 9.994, 7.09], [1.978, 6.007, 7.108], [-6.028, 6.055, 7.114], [-2.02, 6.007, 7.12], [-1.999, 2.013, 7.13], [-5.949, 4.004, 8.454], [1.999, 8.01, 8.523], [-2.047, 7.998, 8.553], [-1.995, 4.021, 8.59], [1.939, 4.034, 8.595], [-3.942, 11.926, 9.813], [-0.018, 8.051, 9.949], [-4.068, 8.052, 9.996], [-4.014, 4.005, 9.988], [-0.046, 4.089, 10.116], [-0.034, 1.854, 11.208], [-0.199, 10.034, 11.395], [-4.112, 6.029, 11.436], [-3.858, 10.054, 11.447], [0.101, 6.185, 11.581], [-1.816, 1.007, 12.643], [2.122, 6.561, 12.785], [-1.983, 9.713, 12.835], [-6.241, 5.808, 12.849], [-2.166, 6.692, 12.859], [-5.198, 8.371, 13.351], [-3.413, 2.462, 13.546], [-5.414, 3.579, 14.19], [-3.95, 10.618, 14.215], [-2.067, 4.405, 14.266], [0.589, 5.427, 14.306], [-3.096, 8.272, 14.588], [-0.7, 8.972, 14.693], [-1.239, 2.205, 14.735], [1.319, 3.147, 14.749], [-4.294, 5.985, 14.759], [1.673, 7.915, 14.941], [-7.347, 4.906, 15.438], [-1.359, 6.667, 15.533], [-5.344, 8.928, 16.091], [-3.374, 2.889, 16.136], [-0.353, 3.978, 16.383], [-2.446, 10.072, 16.407], [-5.224, 4.312, 16.654], [3.31, 7.155, 16.686], [-2.779, 5.119, 16.688], [0.83, 6.322, 16.726], [-3.331, 7.437, 17.011], [-6.074, 6.516, 17.053], [-1.299, 1.418, 17.071], [-0.125, 8.485, 17.181], [-1.181, 6.358, 18.602], [-4.183, 5.338, 18.786], [1.846, 7.365, 18.818], [-7.176, 4.387, 18.574], [-2.026, 8.69, 18.62], [-4.936, 7.765, 18.713], [-2.94, 1.745, 18.743], [0.062, 2.697, 18.618], [1.019, 4.85, 18.669], [-1.99, 3.863, 18.655], [-4.019, 9.909, 18.669], [-5.028, 2.822, 18.642], [-0.233, 8.47, 20.26], [-3.211, 7.455, 20.306], [-1.167, 1.469, 20.291], [-6.218, 6.484, 20.272], [0.331, 6.175, 20.65], [-2.26, 5.293, 20.655], [3.778, 7.331, 20.654], [-5.692, 4.167, 20.628], [-2.358, 9.902, 21.068], [-5.406, 9.075, 20.969], [-3.406, 3.035, 20.957], [-0.341, 3.899, 21.107], [-1.397, 7.04, 22.302], [-4.372, 5.887, 22.193], [1.67, 7.908, 22.164], [-7.413, 5.068, 22.305], [-0.241, 9.314, 22.611], [-3.687, 8.177, 22.629], [-1.678, 2.162, 22.626], [1.765, 3.316, 22.616], [-5.209, 3.449, 22.957], [-4.207, 10.495, 22.988], [-2.248, 4.455, 23.011], [0.837, 5.486, 22.998], [-2.164, 9.347, 24.445], [-5.163, 8.397, 24.686], [-3.194, 2.35, 24.689], [-0.167, 3.346, 24.475], [-6.943, 3.75, 24.533], [2.099, 6.718, 24.666], [-4.026, 4.664, 24.667], [-0.952, 5.747, 24.54], [0.035, 7.859, 24.575], [-3.03, 6.825, 24.588], [-0.981, 0.856, 24.621], [-6.028, 5.896, 24.622]]}, "structure_relaxed_in_r2scan": {"lattice_angstrom": [[4.013, 8.027, 0.0], [-8.027, 4.013, 0.0], [-2.648, 2.211, 41.689]], "species": ["Ga", "Ga", "Ga", "Ga", "Ni", "Ni", "Ni", "Ni", "Ti", "Ti", "Ti", "Ti", "Ti", "Ti", "Ti", "Ni", "Ti", "Ni", "Ni", "Ni", "Ga", "Ga", "Ga", "Ge", "Ti", "Ge", "Ge", "Ge", "Ni", "Ge", "Ge", "Ge", "Ge", "Ge", "Ge", "Ge", "Ge", "Ge", "Ge", "Ge", "Ge", "Ge", "Ge", "Ge", "Ge", "Ge", "Ge", "Ge", "Ge", "Ge", "Ge", "Ge", "Ge", "Ge", "Ge", "Ge", "Ge", "Ge", "Ge", "Ge", "Ge", "Ge", "Ge", "Ge", "Ge", "Ge", "Ge", "Ge", "Ge", "Ge", "Ge", "Ge", "Ge", "Ge", "Ge", "Ge", "Ge", "Ge", "Ge", "Ge", "Ge", "Ge", "Ge", "Ge", "Ge", "Ge", "Ge", "Ge", "Ge", "Ge", "Ge", "Ge", "Ge", "Ge", "Ge", "Ge", "Ge", "Ge", "Ge", "Ge", "Ge", "Ge", "Ge", "Ge", "Ge", "Ge", "Ge", "Ge", "Ge", "Ge", "Ge", "Ni", "Ni", "Ge", "Ge", "Ge", "Ni", "Ga", "Ga", "Ga", "Ga", "Ni", "Ge", "Ni", "Ni", "Ti", "Ti", "Ti", "Ti", "Ti", "Ti", "Ti", "Ti", "Ni", "Ni", "Ni", "Ni", "Ga", "Ga", "Ga", "Ga", "Ti", "Ti", "Ti", "Ti", "Ni", "Ni", "Ni", "Ni", "Ga", "Ga", "Ga", "Ga", "Ga", "Ga", "Ga", "Ga", "Ni", "Ni", "Ni", "Ni", "Ti", "Ti", "Ti", "Ti", "Ti", "Ti", "Ti", "Ti", "Ni", "Ni", "Ni", "Ni", "Ga", "Ga", "Ga", "Ga", "Ti", "Ti", "Ti", "Ti", "Ni", "Ni", "Ni", "Ni", "Ga", "Ga", "Ga", "Ga"], "cartesian_positions_angstrom": [[-4.659, 7.196, -15.547], [0.53, 2.262, -15.579], [-1.435, 8.37, -15.49], [1.28, 9.276, -15.458], [1.954, 6.981, -15.222], [-0.575, 6.131, -15.203], [-6.567, 4.098, -15.12], [-4.111, 4.901, -15.103], [-3.748, 9.856, -14.847], [-1.778, 3.823, -14.858], [1.32, 4.685, -14.737], [-4.713, 2.71, -14.217], [-2.696, 6.647, -13.954], [-0.712, 0.654, -13.945], [0.254, 7.758, -13.474], [0.05, 3.019, -13.311], [-5.757, 5.692, -13.285], [-4.65, 8.113, -13.276], [-2.162, 8.919, -13.066], [-2.47, 2.142, -12.959], [2.464, 6.404, -12.87], [-0.7, 5.19, -12.882], [-3.349, 4.406, -12.702], [-2.848, 11.279, -12.707], [1.55, 4.136, -11.546], [-0.015, 1.679, -11.484], [-0.189, 9.431, -11.484], [-3.832, 6.847, -11.43], [-3.93, 9.474, -11.398], [0.088, 6.595, -11.042], [-2.077, 1.942, -10.118], [-5.918, 5.965, -10.039], [-2.15, 9.914, -9.993], [2.386, 6.048, -9.902], [-2.03, 6.197, -9.8], [-2.052, 4.004, -8.65], [-5.972, 3.933, -8.606], [2.041, 8.059, -8.529], [1.971, 3.997, -8.53], [-2.031, 8.102, -8.332], [-4.001, 3.996, -7.139], [-0.059, 4.008, -7.157], [-7.976, 4.048, -7.131], [0.04, 8.023, -7.061], [-4.069, 8.026, -7.04], [0.015, 10.041, -5.675], [-4.019, 5.994, -5.677], [-4.029, 10.064, -5.678], [0.0, 2.023, -5.691], [0.0, 5.999, -5.683], [2.007, 6.02, -4.257], [-2.007, 2.007, -4.257], [-2.007, 6.02, -4.257], [-2.007, 10.033, -4.257], [-6.02, 6.02, -4.257], [2.007, 8.027, -2.838], [-2.007, 4.013, -2.838], [-2.007, 8.027, -2.838], [-6.02, 4.013, -2.838], [-6.02, 8.027, -2.838], [-4.013, 8.027, -1.419], [0.0, 0.0, -1.419], [0.0, 4.013, -1.419], [0.0, 8.027, -1.419], [-4.013, 4.013, -1.419], [-4.013, 10.033, 0.0], [0.0, 2.007, 0.0], [0.0, 6.02, 0.0], [0.0, 10.033, 0.0], [-4.013, 6.02, 0.0], [-2.007, 6.02, 1.419], [-2.007, 10.033, 1.419], [-6.02, 6.02, 1.419], [2.007, 6.02, 1.419], [-2.007, 2.007, 1.419], [-2.007, 8.027, 2.838], [-6.02, 4.013, 2.838], [-6.02, 8.027, 2.838], [2.007, 8.027, 2.838], [-2.007, 4.013, 2.838], [0.0, 4.013, 4.257], [0.0, 8.027, 4.257], [-4.013, 4.013, 4.257], [-4.013, 8.027, 4.257], [0.0, 0.0, 4.257], [-0.011, 6.015, 5.677], [0.019, 10.027, 5.678], [-4.021, 6.027, 5.69], [-4.019, 10.029, 5.689], [-0.004, 2.012, 5.684], [-1.987, 10.0, 7.082], [1.983, 6.012, 7.108], [-6.036, 6.062, 7.116], [-2.011, 6.009, 7.11], [-1.997, 2.017, 7.128], [-5.961, 4.005, 8.445], [1.995, 8.015, 8.521], [-2.034, 8.001, 8.539], [-1.989, 4.029, 8.575], [1.952, 4.045, 8.6], [-3.948, 11.936, 9.813], [-0.017, 8.073, 9.952], [-4.045, 8.072, 9.984], [-4.019, 4.021, 9.957], [-0.044, 4.111, 10.108], [0.006, 1.877, 11.203], [-0.167, 10.076, 11.377], [-4.094, 6.034, 11.41], [-3.79, 10.058, 11.435], [0.065, 6.204, 11.58], [-1.734, 1.046, 12.671], [2.097, 6.548, 12.803], [-1.944, 9.87, 12.855], [-6.197, 5.814, 12.841], [-2.18, 6.585, 12.878], [-5.207, 8.409, 13.414], [-3.415, 2.439, 13.543], [-5.351, 3.634, 14.24], [-3.958, 10.611, 14.213], [-2.111, 4.382, 14.281], [0.588, 5.396, 14.322], [-3.086, 8.264, 14.537], [-0.716, 8.967, 14.646], [-1.271, 2.208, 14.757], [1.312, 3.144, 14.736], [-4.3, 6.039, 14.746], [1.683, 7.927, 14.911], [-7.374, 4.921, 15.426], [-1.354, 6.682, 15.521], [-5.348, 8.962, 16.157], [-3.394, 2.912, 16.186], [-0.376, 3.974, 16.391], [-2.448, 10.085, 16.38], [-5.257, 4.309, 16.672], [3.327, 7.17, 16.674], [-2.761, 5.131, 16.689], [0.802, 6.313, 16.719], [-3.327, 7.443, 16.982], [-6.071, 6.519, 17.046], [-1.313, 1.418, 17.069], [-0.142, 8.482, 17.167], [-1.173, 6.331, 18.578], [-4.185, 5.314, 18.778], [1.852, 7.337, 18.781], [-7.175, 4.388, 18.554], [-2.039, 8.677, 18.618], [-4.912, 7.771, 18.689], [-2.953, 1.738, 18.724], [0.048, 2.696, 18.618], [1.023, 4.832, 18.67], [-2.002, 3.854, 18.664], [-4.003, 9.915, 18.664], [-5.042, 2.808, 18.651], [-0.229, 8.452, 20.241], [-3.208, 7.432, 20.296], [-1.186, 1.452, 20.272], [-6.204, 6.48, 20.247], [0.32, 6.159, 20.64], [-2.236, 5.292, 20.649], [3.786, 7.33, 20.636], [-5.707, 4.159, 20.62], [-2.355, 9.881, 21.08], [-5.402, 9.075, 20.951], [-3.409, 3.046, 20.951], [-0.334, 3.879, 21.121], [-1.392, 7.045, 22.282], [-4.368, 5.866, 22.15], [1.671, 7.89, 22.118], [-7.419, 5.083, 22.274], [-0.228, 9.314, 22.582], [-3.697, 8.163, 22.604], [-1.698, 2.154, 22.598], [1.782, 3.311, 22.588], [-5.228, 3.427, 22.932], [-4.202, 10.478, 22.961], [-2.242, 4.448, 22.998], [0.85, 5.468, 22.977], [-2.16, 9.322, 24.423], [-5.157, 8.375, 24.673], [-3.194, 2.349, 24.661], [-0.173, 3.333, 24.462], [-6.958, 3.747, 24.508], [2.111, 6.718, 24.638], [-4.059, 4.662, 24.626], [-0.936, 5.755, 24.517], [0.052, 7.864, 24.54], [-3.03, 6.808, 24.546], [-0.99, 0.852, 24.582], [-6.047, 5.89, 24.584]]}}], "notes_on_the_results": {"notes": ["at hole barriers under 0.02 eV the Fermi level is inside r²SCAN's own valence band, whose holes may hold the barrier up", "in its cell the two crystals have mixed, so the interface isn't abrupt: the barrier there is that of the mixed layer found, and not of the contact's own crystal and face, and the interface energy includes the heat of that reaction, as far as this thin cell and short search let it go", "the search could add or remove atoms at the chemical potentials given, as if from a reservoir, and the interface energy includes what that gained; had the two crystals been their only source, with pure elements left over, the same cells would give 1.24 J/m², or less if those elements reacted in turn", "the learned potential has no spin; in r²SCAN the moments were started parallel, and some may have turned over; no other start was tried, though another order may lie lower, and the real crystal may be antiferromagnetic or nonmagnetic"]}, "run_times": ["structure search with the learned potential PET-MAD (189 atoms): 1,050 s on 16 vCPUs (AMD EPYC).", "r²SCAN relaxation in our DFT code (189 atoms): 398 s on 60 vCPUs (Intel Xeon).", "r²SCAN single point in our DFT code (189 atoms): 7,866 s on 60 vCPUs (AMD EPYC).", "r²SCAN relaxation of the bulk contact, strained and unstrained, in our DFT code (9 atoms): 1,610 s on 4 vCPUs (Intel Xeon)."]}